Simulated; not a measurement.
{"formula": "Mg2Mn3O8", "space_group": "R-3m", "property": "infrared spectrum", "method": {"name": "r²SCAN+U (U = 1.7 eV on Mn), from the harmonic vibrations at Γ and the Born charges, with those charges from Berry phases, and with the electronic permittivity in HSE06", "program": "dft", "known_error": "In our tests of r²SCAN on 200 measured infrared and Raman lines of 41 crystals, half of the frequencies were within 1.6% and nine in ten within 7%, soft ones worst, but no intensity was compared with a measurement; none of those tests was on a magnet."}, "notes": ["In our tests HSE06's electronic permittivity was 5% below the measured one in MnO, and 7 to 25% below PBEsol+U's in four oxides.", "By symmetry, the optical modes are 4A1g + 5Eg, seen in Raman spectra alone; 5A2u + 7Eu, seen in infrared spectra alone; and 2A1u + A2g, seen in neither.", "Only a few kinds of bond are examined in naming a mode's motion, so it may also stretch others.", "The lines are at their harmonic, transverse frequencies. Stability away from Γ wasn't calculated. Intensities are areas, averaged over directions and for a mole of the formula as it's written. A relative one has the largest as 100, and is null where symmetry forbids the line. Brackets give the direction of the field that is absorbed. Only the main shares of the kinetic energy are given.", "The remaining notes are on the crystal's structure and ground state.", "In our tests on oxides, the gap in r²SCAN with a U missed measured ones by 0.5 eV on average, and was about as often too wide as too narrow.", "r²SCAN+U can choose the wrong magnetic order, or give one to a crystal that really has none."], "structure": {"cell": {"a": 5.651, "c": 14.318}, "sites": [["Mg", "6c", 0, 0, 0.3511], ["Mn", "9d", 0.5, 0, 0.5], ["O", "6c", 0, 0, 0.0986], ["O", "18h", 0.1539, 0.8461, 0.2412]], "relaxed_in": "r²SCAN+U (U = 1.7 eV on Mn)", "starting_structure": "a guess, made by putting other elements into another crystal's structure, and relaxing or resizing it with learned potentials"}, "values": {"infrared_active_lines": 12, "strongest_line_cm-1": 470, "its_intensity_km_per_mol": 6892, "total_intensity_km_per_mol": 11811, "highest_polar_longitudinal_frequency_cm-1": 739, "lines": [{"frequency_cm-1": 205, "symmetry": "A1u", "relative_intensity": null, "raman_active": false, "kinetic_energy": "Mn 81%, O 19%"}, {"frequency_cm-1": 228, "symmetry": "Eu (⊥ c)", "relative_intensity": 1, "raman_active": false, "kinetic_energy": "Mn 54%, O 26%, Mg 20%"}, {"frequency_cm-1": 276, "symmetry": "Eu (⊥ c)", "relative_intensity": 0, "raman_active": false, "kinetic_energy": "Mg 48%, Mn 42%"}, {"frequency_cm-1": 288, "symmetry": "A1g", "relative_intensity": null, "raman_active": true, "kinetic_energy": "Mg 98%"}, {"frequency_cm-1": 307, "symmetry": "Eg", "relative_intensity": null, "raman_active": true, "kinetic_energy": "O 58%, Mg 42%"}, {"frequency_cm-1": 316, "symmetry": "A2u (∥ c)", "relative_intensity": 16, "raman_active": false, "kinetic_energy": "Mg 80%"}, {"frequency_cm-1": 344, "symmetry": "Eg", "relative_intensity": null, "raman_active": true, "kinetic_energy": "Mg 57%, O 43%"}, {"frequency_cm-1": 383, "symmetry": "Eu (⊥ c)", "relative_intensity": 13, "raman_active": false, "kinetic_energy": "O 70%, Mn 27%"}, {"frequency_cm-1": 392, "symmetry": "Eu (⊥ c)", "relative_intensity": 14, "raman_active": false, "kinetic_energy": "Mn 74%"}, {"frequency_cm-1": 419, "symmetry": "A2u (∥ c)", "relative_intensity": 2, "raman_active": false, "kinetic_energy": "O 75%, Mn 25%"}, {"frequency_cm-1": 434, "symmetry": "A1u", "relative_intensity": null, "raman_active": false, "kinetic_energy": "O 81%, Mn 19%", "motion": "stretches Mn–O"}, {"frequency_cm-1": 454, "symmetry": "A2g", "relative_intensity": null, "raman_active": false, "kinetic_energy": "O 100%", "motion": "stretches Mn–O"}, {"frequency_cm-1": 470, "symmetry": "Eu (⊥ c)", "relative_intensity": 100, "raman_active": false, "kinetic_energy": "O 75%, Mn 25%", "motion": "stretches Mn–O"}, {"frequency_cm-1": 492, "symmetry": "Eg", "relative_intensity": null, "raman_active": true, "kinetic_energy": "O 100%", "motion": "stretches Mn–O"}, {"frequency_cm-1": 510, "symmetry": "A1g", "relative_intensity": null, "raman_active": true, "kinetic_energy": "O 100%"}, {"frequency_cm-1": 528, "symmetry": "A1g", "relative_intensity": null, "raman_active": true, "kinetic_energy": "O 99%"}, {"frequency_cm-1": 529, "symmetry": "Eu (⊥ c)", "relative_intensity": 4, "raman_active": false, "kinetic_energy": "O 96%", "motion": "stretches Mn–O"}, {"frequency_cm-1": 546, "symmetry": "A2u (∥ c)", "relative_intensity": 0, "raman_active": false, "kinetic_energy": "Mn 71%, O 23%"}, {"frequency_cm-1": 562, "symmetry": "Eg", "relative_intensity": null, "raman_active": true, "kinetic_energy": "O 100%", "motion": "stretches Mn–O"}, {"frequency_cm-1": 597, "symmetry": "Eu (⊥ c)", "relative_intensity": 9, "raman_active": false, "kinetic_energy": "O 71%, Mn 27%", "motion": "stretches Mn–O"}, {"frequency_cm-1": 618, "symmetry": "A2u (∥ c)", "relative_intensity": 0, "raman_active": false, "kinetic_energy": "O 81%, Mn 19%", "motion": "stretches Mn–O"}, {"frequency_cm-1": 648, "symmetry": "Eg", "relative_intensity": null, "raman_active": true, "kinetic_energy": "O 99%", "motion": "stretches Mn–O"}, {"frequency_cm-1": 649, "symmetry": "A2u (∥ c)", "relative_intensity": 11, "raman_active": false, "kinetic_energy": "O 70%, Mn 30%", "motion": "stretches Mn–O"}, {"frequency_cm-1": 696, "symmetry": "A1g", "relative_intensity": null, "raman_active": true, "kinetic_energy": "O 99%", "motion": "stretches Mn–O"}]}, "ground_state": {"method": "r²SCAN+U", "program": "dft", "energy_above_hull_meV_per_atom": 0, "magnetic_order": "ferromagnetic"}, "notes_on_the_results": {"notes": ["The Born charges, as means over directions and each element's atoms, are 2.29 for Mg, 3.95 for Mn and −2.05 for O. A line's dipole needn't follow from the mean Born charges, since their principal values run from 1.89 to 3.10 for Mg, from 1.48 to 6.59 for Mn and from −3.05 to −0.73 for O."]}, "run_times": {"this_property": ["r²SCAN+U finite-difference Γ-point phonons with their ground state (13 atoms, 5×5×5 k-mesh, spin-polarised): 2.2 min on 16 vCPUs (Intel Xeon).", "r²SCAN+U single point with Berry-phase polarisation, 8 runs (13 atoms, 5×5×5 k-mesh, spin-polarised): 11 to 36 s each on 4 vCPUs (Intel Xeon), summing to 3.7 min.", "r²SCAN+U single point with Berry-phase polarisation, 3 runs (13 atoms, 5×5×5 k-mesh, spin-polarised): 14 to 19 s each on 16 vCPUs (Intel Xeon), summing to 48 s.", "HSE06 single point (13 atoms, 50 k-points, spin-polarised): 24 s on 16 vCPUs (Intel Xeon).", "HSE06 DFPT permittivity and Born charges with their ground state (13 atoms, 50 k-points, further k-points of its own for the field's response, spin-polarised): 6.0 min on 16 vCPUs (Intel Xeon).", "Together these used 2.7 vCPU-hours."]}}